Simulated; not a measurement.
{"formula": "Al4SiO8", "space_group": "C2/m", "property": "pair of antisites", "of": {"defect": "Al and Si on each other's sites", "charge": 0}, "method": {"name": "r²SCAN supercell, relaxed in a fixed cell", "program": "dft", "known_error": "It wasn't checked against measurement; in our tests larger cells changed it by up to 0.52 eV, and may change it by more where the two atoms aren't neighbours or leave their sites."}, "notes": ["Two nearby atoms of unlike elements, from among Al and Si, were exchanged in a supercell of 104 atoms that repeats every 10.7 Å, and all atoms were relaxed in the fixed cell.", "Only the neutral defect was calculated, though in a crystal with a gap a charged one may cost less.", "An element's sites are numbered in the order in which the structure lists them.", "The remaining notes are on the crystal's structure and ground state.", "The gap in r²SCAN is typically 20 to 30% too narrow, by our tests."], "caution": "Some of these results are doubtful; see the notes after them.", "values": {"energy_to_exchange_two_nearby_atoms_eV": -0.18}, "structure": {"cell": {"a": 11.779, "b": 2.854, "c": 9.036, "beta": 125.56}, "sites": [["Al", "4i", 0.2415, 0, 0.6399], ["Al", "4i", 0.4611, 0, 0.2804], ["Si", "2a", 0, 0, 0], ["O", "4i", 0.1116, 0, 0.6974], ["O", "4i", 0.1577, 0, 0.2116], ["O", "4i", 0.3558, 0, 0.5391], ["O", "4i", 0.4427, 0, 0.0728]], "relaxed_in": "r²SCAN", "starting_structure": "a calculated one from the Open Quantum Materials Database"}, "ground_state": {"method": "r²SCAN", "program": "dft", "energy_above_hull_meV_per_atom": 61, "magnetic_order": "none"}, "notes_on_the_results": {"notes": ["The cheapest pair is Al2–Si (3.16 Å), whose exchange takes −0.18 eV. Since that is below zero, the crystal is lower with some atoms exchanged than in this order.", "The mean distance to the atoms that were nearest to each site goes from 1.76 to 1.64 Å with Si on Al2's site (4 O) and from 1.81 to 1.91 Å with Al on Si's site (6 O, which end at 1.79 to 2.06 Å).", "The crystal's gap in r²SCAN is 5.53 eV, and the swap leaves no level deep in it, and no free electrons or holes.", "A learned potential (PET-OMat) gave DFT its first guesses, and found no other low minimum by pushing the atoms around this pair, leaving aside any in which it goes back. Also relaxed: Al1–Si (3.22 Å), 0.69 eV higher."]}, "run_times": {"this_property": ["The learned potential PET-OMat, relaxations of a supercell with an antisite pair (104 atoms, 2 defect positions): 81 s on 16 vCPUs (AMD EPYC).", "r²SCAN relaxation in a fixed cell, 3 runs (104 atoms, 9 k-points): from 28 s (5 steps) to 49 s (4 steps) on 16 vCPUs (Intel Xeon), summing to 1.9 min.", "r²SCAN single point, 5 runs (104 atoms): from 34 s to 90 s (both of those: 9 k-points, spin-polarised) on 16 vCPUs (Intel Xeon), summing to 4.7 min.", "r²SCAN single point, 2 runs (13 atoms): 10 s (128 k-points) and 10 s (72 k-points) on 4 vCPUs.", "Together these used 2.2 vCPU-hours.", "Its runs, timed or not, include those on the perfect crystal."]}}